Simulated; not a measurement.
{"formula": "BaNi(PO4)2", "space_group": "C2/m", "property": "effective masses", "method": {"name": "r²SCAN+U without spin–orbit coupling or phonons, as the bare bands' conductivity masses, averaged over each edge's carriers at 300 K", "program": "The DFT code and BoltzTraP2 26.3.1"}, "notes": ["A carrier's mass is the harmonic mean over directions.", "The distance to the next band is the least at one k-point, among the states within 0.1 eV of the edge.", "Values are capped at 50 mₑ. A heavier mass is only rough, and the interpolation's noise can make it far too light.", "Coordinates of k are in the reciprocal axes of the conventional cell.", "The remaining notes are on the crystal's structure and ground state.", "In a compound of low-spin Fe, Co or Ni without moments, the gap in r²SCAN+U can be too wide as well as too narrow."], "caution": "Some of these results are doubtful; see the notes after them.", "values": {"electron_mass_mₑ": 2.4, "electron_masses_by_direction_mₑ": {"along b": 1.2, "at 6° from [10−1]": 3.0, "at 7° from [101]": 22}, "electron_density_of_states_mass_mₑ": 5.2, "effective_density_of_conduction_states_at_300_K_per_cm3": 3e+20, "conduction_bottom_at": "zone-boundary point k = (0.5, 0.5, 0)", "distance_to_the_next_conduction_band_eV": 0.38, "hole_mass_mₑ": 5.2, "hole_masses_by_direction_mₑ": {"along b": 1.9, "at 4° from a": 23, "at 4° from the normal to the ab plane": "over 50"}, "hole_density_of_states_mass_mₑ": 11, "effective_density_of_valence_states_at_300_K_per_cm3": 9.7e+20, "valence_top_at": "zone-boundary point k = (1, 0, 0)", "distance_to_the_next_valence_band_eV": 0.01}, "structure": {"cell": {"a": 7.827, "b": 5.102, "c": 7.645, "beta": 95.51}, "sites": [["Ba", "2a", 0, 0, 0], ["Ni", "2c", 0, 0, 0.5], ["P", "4i", 0.3724, 0, 0.688], ["O", "4i", 0.2349, 0, 0.5337], ["O", "4i", 0.3196, 0, 0.874], ["O", "8j", 0.0106, 0.2527, 0.3233]], "relaxed_in": "r²SCAN+U (U = 2.4 eV on Ni)", "starting_structure": "a calculated one from the Alexandria database"}, "ground_state": {"method": "r²SCAN+U", "program": "dft", "energy_above_hull_meV_per_atom": 127, "magnetic_order": "none", "kind_of_order_is_decided_in_this_method": false}, "notes_on_the_results": {"notes": ["Holes, whose edge lies at the zone-boundary point k = (1, 0, 0): 1.90 mₑ along b, 23.2 at 4° from a and 190 at 4° from the normal to the ab plane, with a harmonic mean of 5.21. Their density-of-states mass, with all bands and valleys, is 11.4 mₑ. At the edge's own wavevector, the next band lies 0.19 eV lower. Among the states within 0.1 eV of the edge, that vertical distance falls to about 0.01 eV.", "HSE06 puts the valence top at zone-boundary point k = (0, 0, 0.5), so the holes' masses may differ from these.", "The gap of these bands, 0.99 eV, is well under HSE06's with spin–orbit coupling, 2.15, but HSE06 can overstate the gaps of such compounds, so either may be the nearer.", "The remaining notes are on the crystal's structure and ground state.", "A rougher run with a net moment of 2 μB held in the primitive cell lay 41 meV per atom lower, so a state with moments probably lies lower."], "on_the_method": {"known_error": "We have no test on bands as narrow as its holes', whose masses depend strongly on the functional and the U, and whose real carriers often hop as small polarons."}}, "run_times": {"this_property": ["r²SCAN+U single point with band energies, 5 runs (12 atoms, 256 k-points): from 14 s (bands at 105 k-points) to 24 s (bands at 299 k-points) on 16 vCPUs (AMD EPYC), summing to 96 s.", "r²SCAN+U single point with band energies (12 atoms, 256 k-points, bands at 1 k-point): 24 s on 4 vCPUs (AMD EPYC).", "BoltzTraP2, band interpolation and Boltzmann transport (12 atoms, 5 bands, 625 irreducible k-points): 10 s on 4 vCPUs (AMD EPYC).", "Together these used 28 vCPU-minutes."]}}